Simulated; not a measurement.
{"formula": "Ba2BeP2", "space_group": "Ibam", "property": "band gap under pressure", "method": {"name": "r²SCAN+rVV10, from cells of slightly less and more volume with the shape and atoms relaxed, at 0 K", "program": "dft", "known_error": "In our tests of r²SCAN on nine mostly stiff crystals without moments, the gap's dE/d ln V was on average 1.0 eV from the measured one and its dE/dP 7 meV per GPa, though a soft crystal's error per GPa can be many times that."}, "caution": "The crystal's structure or ground state is in some doubt; see the notes after the results.", "values": {"gap_slope_with_pressure_meV_per_GPa": -75.3, "gap_slope_with_log_volume_eV": 3.35, "least_direct_gap_slope_with_log_volume_eV": 3.1, "hydrostatic_bulk_modulus_GPa": 44.5}, "structure": {"cell": {"a": 6.646, "b": 13.024, "c": 6.109}, "sites": [["Ba", "8j", 0.1952, 0.3609, 0], ["Be", "4a", 0, 0, 0.25], ["P", "8j", 0.1818, 0.0976, 0]], "relaxed_in": "r²SCAN+rVV10", "starting_structure": "a calculated one, made by putting other elements into a structure from the Materials Project or the Crystallography Open Database and relaxing it with the learned potential PET-OMat"}, "ground_state": {"method": "r²SCAN+rVV10", "program": "dft", "energy_above_hull_meV_per_atom": 0, "band_gap_eV": 0.7, "magnetic_order": "none"}, "notes_on_the_results": {"notes": ["With 2% less and more volume (steps of 0.02 in ln V), and the shape and atoms relaxed, the pressure changes by +0.93 and −0.85 GPa, which is a bulk modulus of 44.5 GPa. Each 1% of volume changes a by 0.37%, b by 0.35% and c by 0.28%.", "The r²SCAN+rVV10 gap changes by −67 meV when squeezed and by +67 meV when stretched, so dE/d ln V is 3.35 eV and dE/dP is −75.3 meV per GPa.", "The least direct gap changes by −63 meV when squeezed and by +61 meV when stretched, so its dE/d ln V is 3.10 eV and its dE/dP is −69.7 meV per GPa.", "The remaining notes are on the crystal's structure and ground state.", "At its size, the gap in r²SCAN+rVV10 is typically 20 to 40% too narrow, by our tests, and can be under half the real one."]}, "run_times": {"this_property": ["r²SCAN+rVV10 relaxation in a fixed cell, 6 runs (10 atoms, 147 k-points): from 6 s (1 step) to 16 s (4 steps) on 16 vCPUs (Intel Xeon), summing to 65 s.", "r²SCAN+rVV10 single point with band energies, 3 runs (10 atoms, bands at 48 k-points): from 4 s (75 k-points) to 9 s (96 k-points) on 16 vCPUs, summing to 21 s.", "Together these used 23 vCPU-minutes."]}}